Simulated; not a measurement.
{"formula": "MoCrNi6", "space_group": "Fmmm", "property": "Bader charges", "method": {"name": "r²SCAN, with Bader's analysis of the density", "program": "our DFT code", "known_error": "In our tests on over 100 crystals, our DFT code's and VASP's mean charges of an element differed by 0.01 e in the median, and by about 0.3 e at most, in perchlorates, where our DFT code's match a calculation with all the electrons."}, "notes": ["Sites are numbered by element in the order of the structure's list, and are given only where an element's atoms differ by 0.05 e or more.", "A Bader charge is not an oxidation state: in a salt it's usually smaller, and in an alloy it also counts how the atoms share the space.", "Our own script averages the atoms' charges, and gives any maximum of the density on a bond between two like atoms of a non-metal or metalloid to those atoms.", "Electrons between the atoms, as in an electride, count as an atom's unless the density has a maximum there.", "The remaining notes are on the crystal's structure and ground state.", "r²SCAN puts the magnetic metals Cr, Fe and Co too low in energy beside many of their compounds, so one that has been made can seem unstable, most of all where that element is among its competing phases.", "r²SCAN can give a metal moments that are too large, or that the real one lacks, and can choose the wrong order."], "values": {"mean_charges_e": {"Mo": 0.57, "Cr": 0.76, "Ni": -0.22}, "charges_of_unlike_sites_e": {"Ni1": -0.13, "Ni2": -0.27}, "mean_basin_volumes_Å3": {"Mo": 13.2, "Cr": 9.8, "Ni": 11.2}}, "structure": {"cell": {"a": 5.039, "b": 7.164, "c": 10.023}, "sites": [["Mo", "4a", 0, 0, 0], ["Cr", "4b", 0, 0, 0.5], ["Ni", "8i", 0, 0, 0.2501], ["Ni", "16j", 0.25, 0.25, 0.1287]], "relaxed_in": "r²SCAN", "starting_structure": "a calculated one from the Alexandria database"}, "ground_state": {"method": "r²SCAN", "program": "our DFT code", "energy_above_hull_meV_per_atom": 70, "magnetic_order": "antiferromagnetic"}, "run_times": {"this_property": ["Our DFT code, r²SCAN single point with Bader charges (16 atoms, 576 k-points, spin-polarised): 56 s on 16 vCPUs (AMD EPYC)."]}}